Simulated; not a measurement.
{"formula": "Sr2NiIr2", "space_group": "Immm", "property": "relaxed structure and formation energy", "method": {"name": "r²SCAN", "program": "dft", "known_error": "On alloys and other crystals with few anions or none in our tests, it missed measured formation enthalpies by 0.05 eV per atom and volumes by 1.5% on average. Its competing phases and elements may have used one too. Put on one zero, their energies agreed within 0.13 meV per atom in nine of ten, but about one magnetic run in fifty ended in another state."}, "notes": ["A learned potential took the relaxation's first steps, and DFT finished it. No distortion of lower symmetry was looked for, except any that an order of spins or orbitals brings, so the crystal may be unstable against one.", "The values with spin–orbit coupling rest on a further run, with no atom moved. All the others leave it out.", "The hull is built from a list of measured and predicted phases of these elements, in the same method. Most of those were relaxed by a learned potential and then loosely by DFT, which in a few left the potential's cell as it was.", "In our tests the cohesive energies of 22 transition metals missed by 0.4 eV per atom on average, and a compound carries its elements' errors in proportion.", "The states at the Fermi level are averaged over about 0.1 eV.", "Our list of phases has no other structure of this formula, so none was compared."], "values": {"formation_energy_eV_per_atom": -0.258, "energy_above_hull_meV_per_atom": 30, "cohesive_energy_eV_per_atom": 4.76, "band_gap_eV": 0.0, "states_at_fermi_level_per_eV_per_atom": 0.43, "unenhanced_sommerfeld_coefficient_mJ_per_K2_per_mol_of_atoms": 1.02, "density_g_per_cm3": 9.41, "volume_Å3_per_atom": 21.83, "magnetic_order": "none", "formation_energy_with_spin_orbit_eV_per_atom": -0.251, "band_gap_with_spin_orbit_eV": 0.0, "states_at_fermi_level_with_spin_orbit_per_eV_per_atom": 0.47, "dimensions_of_bonding": 3, "is_polar": false, "nearest_neighbours_Å": {"Ir–Ir": 2.47, "Ni–Ir": 2.58, "Sr–Ni": 3.11}, "neighbours": {"Sr": "4 Ni (2 at 3.11 and 2 at 3.74 Å), 6 Ir (4 at 3.17 and 2 at 3.25 Å) and 5 Sr (4 at 3.55 and 1 at 3.72 Å)", "Ni": "4 Ir at 2.58 Å and 8 Sr (4 at 3.11 and 4 at 3.74 Å) [distorted icosahedron]", "Ir": "2 Ir at 2.47 and 2.52 Å, 2 Ni at 2.58 Å and 6 Sr (4 at 3.17 and 2 at 3.25 Å)"}, "lowest_mixture_of_other_formulas": [{"formula": "SrIr", "space_group": "P6_3/mmc", "share_of_atoms": 0.8, "formation_energy_eV_per_atom": -0.361, "structure_is_by_analogy": true}, {"formula": "Ni", "share_of_atoms": 0.2}], "energy_above_that_mixture_meV_per_atom": 30}, "structure": {"cell": {"a": 4.504, "b": 4.991, "c": 9.709}, "sites": [["Sr", "4i", 0, 0, 0.3082], ["Ni", "2b", 0, 0.5, 0.5], ["Ir", "4g", 0, 0.2521, 0]], "relaxed_in": "r²SCAN", "before_relaxation": {"source": "a calculated one from the Alexandria database", "space_group": "Immm", "cell": {"a": 4.522, "b": 5.07, "c": 9.73}, "sites": [["Sr", "4i", 0, 0, 0.3084], ["Ni", "2b", 0, 0.5, 0.5], ["Ir", "4g", 0, 0.2525, 0]]}}, "notes_on_the_results": {"notes": ["The formation energy is relative to fcc Sr (ferromagnetic in r²SCAN, unlike the real metal; the moments lower it by about 8 meV per atom), ferromagnetic fcc Ni and fcc Ir.", "The relaxed crystal is itself among the listed phases, one from Alexandria.", "No lower state came from starting with parallel or opposed spins. The first, coarse run had moments, which died in the relaxation."]}, "run_times": {"relaxation_and_ground_state": ["The learned potential PET-OMat, first guess at the structure, which DFT may not use (5 atoms): 9 s on 4 vCPUs (AMD EPYC).", "r²SCAN single point, 11 runs: from 7 s (5 atoms, 75 k-points, spin-polarised) to 33 s (10 atoms, 192 k-points, spin-polarised, light settings) on 4 vCPUs, summing to 3.2 min.", "r²SCAN relaxation, 2 runs (5 atoms, 360 k-points, spin-polarised, 5 steps): 17 to 25 s each on 4 vCPUs.", "r²SCAN single point with band energies (5 atoms, 432 k-points, bands at 326 k-points): 23 s on 4 vCPUs (Intel Xeon 6975P-C).", "r²SCAN single point with density of states (5 atoms, 243 k-points, 1,944-point k-mesh for the density of states): 18 s on 4 vCPUs (AMD EPYC).", "r²SCAN+SOC single point with density of states (5 atoms, 243 k-points, 1,944-point k-mesh for the density of states): 57 s on 4 vCPUs (AMD EPYC).", "Together these used 23 vCPU-minutes."]}}